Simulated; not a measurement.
{"formula": "Y7Fe4C9", "space_group": "C2/m", "property": "altermagnetism and spin splitting", "method": {"name": "r²SCAN", "program": "dft", "known_error": "Its classing of a given order agreed with a second analysis for all 137 antiferromagnets in our tests, so it is as sure as the calculated order and structure."}, "notes": ["The remaining notes are on the crystal's structure and ground state.", "r²SCAN puts the magnetic metals Cr, Fe and Co too low in energy beside many of their compounds, so one that has been made can seem unstable, most of all where that element is among its competing phases.", "r²SCAN can give a metal moments that are too large, or that the real one lacks, and can choose the wrong order."], "structure": {"cell": {"a": 11.254, "b": 5.044, "c": 11.212, "beta": 110.47}, "sites": [["Y", "2a", 0, 0, 0], ["Y", "4i", 0.1418, 0, 0.6267], ["Y", "4i", 0.1441, 0, 0.3156], ["Y", "4i", 0.3795, 0, 0.1569], ["Fe", "4i", 0.3606, 0, 0.8606], ["Fe", "4i", 0.4353, 0, 0.5683], ["C", "2b", 0, 0.5, 0], ["C", "4i", 0.0783, 0, 0.8221], ["C", "4i", 0.2042, 0, 0.8645], ["C", "4i", 0.3806, 0, 0.7077], ["C", "4i", 0.388, 0, 0.3863]], "relaxed_in": "r²SCAN", "starting_structure": "a guess, made by putting other elements into a known structure and scaling its cell"}, "values": {"is_altermagnet": false, "largest_spin_moment_within_a_sphere_μB": 1.72}, "ground_state": {"method": "r²SCAN", "program": "dft", "energy_above_hull_meV_per_atom": 15, "magnetic_order": "antiferromagnetic"}, "notes_on_the_results": {"notes": ["In the calculated order, spins are opposed in all of the Fe2–Fe2 pairs at 2.46 Å. An element's sites are numbered as they come in the structure. The real crystal's pattern can be another.", "It isn't an altermagnet, since an inversion takes one spin's atoms to the other's, which makes the two spins' bands the same at every k-point. None of the orders that were searched is one."]}}